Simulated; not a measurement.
{"formula": "Mn2Sn(PO4)3", "space_group": "R-3c", "property": "plasma frequency and Fermi velocity", "method": {"name": "r²SCAN+U (U = 1.7 eV on Mn)", "program": "The DFT code and BoltzTraP2 26.3.1", "known_error": "In our tests on 28 metals, its plasma frequencies missed the measured ones by 13% in the median and were mostly too high, most of all in the magnets Fe and FeSn, at 1.7 and 2.6 times the measured."}, "notes": ["BoltzTraP2 interpolated the bands from 2552 irreducible k-points. The sums over the Fermi surface are at 300 K, without spin–orbit coupling, averaged over magnetic domains. The plasma frequency is Drude's, unscreened. All electrons are taken to have one mean free path λ, which isn't calculated. Correlations that make electrons heavier are left out.", "These figures depend on the U, and this method can leave a real Mott insulator metallic.", "These are the figures of the magnetic order that is given, and can change much with that order.", "The remaining notes are on the crystal's structure and ground state.", "r²SCAN+U can choose the wrong magnetic order, or give one to a crystal that really has none."], "caution": "The crystal's structure or ground state is in some doubt; see the notes after the results.", "values": {"plasma_frequency_eV": 0.77, "rms_fermi_velocity_1e5_m_per_s": 1.46, "resistivity_times_mean_free_path_1e-16_ohm_m2": 127, "lowest_plasma_frequency_eV": 0.66, "highest_plasma_frequency_eV": 0.83, "resistivity_times_mean_free_path_along_best_axis_1e-16_ohm_m2": 113, "resistivity_times_mean_free_path_along_worst_axis_1e-16_ohm_m2": 170, "spin_polarisation_of_current_percent": 100}, "structure": {"cell": {"a": 8.71, "c": 20.425}, "sites": [["Mn", "12c", 0, 0, 0.1511], ["Sn", "6b", 0, 0, 0], ["P", "18e", 0.3027, 0, 0.25], ["O", "36f", 0.0012, 0.1716, 0.9277], ["O", "36f", 0.0107, 0.2147, 0.3116]], "relaxed_in": "r²SCAN+U (U = 1.7 eV on Mn)", "starting_structure": "a calculated one from the Alexandria database"}, "ground_state": {"method": "r²SCAN+U", "program": "dft", "energy_above_hull_meV_per_atom": 112, "magnetic_order": "ferromagnetic", "kind_of_order_is_decided_in_this_method": false}, "notes_on_the_results": {"notes": ["The plasma frequency is 0.83 eV in the ab plane and 0.66 along c, with a root mean square of 0.77.", "The resistivity times λ is 113 × 10⁻¹⁶ Ω m² in the ab plane and 170 along c, with a harmonic mean of 127.", "The mean plasma frequency is 0.77 eV for the majority spin and 0.00 eV for the minority spin, which add in squares. In these sums the two spins have 0.13 and 0.00 states per eV and atom. With one relaxation time, the current's spin polarisation is 100%, in favour of the majority spin.", "The remaining notes are on the crystal's structure and ground state.", "A distortion to a lower symmetry strains the crystal by up to 1.4% and shifts atoms by up to 0.07 Å, which is averaged out in the structure that is given.", "The ground state's Fermi level lies about 0.3 eV below a gap of about 1.3 eV, with 2 holes between them for every 36 atoms.", "The crystal comes out as a metal with its U, which suits insulators: a U favours moments, and an order of charges or orbitals that would open a gap can be missed."]}, "run_times": {"this_property": ["r²SCAN+U single point with band energies, 17 runs (36 atoms, 192 k-points, spin-polarised): from 71 s (bands at 55 k-points) to 6.0 min (bands at 320 k-points) on 16 vCPUs (AMD EPYC), summing to 65 min.", "BoltzTraP2, band interpolation and Boltzmann transport, 5 runs (36 atoms, 5 bands): from 3 s (55 irreducible k-points) to 28 s (2,552 irreducible k-points) on 4 vCPUs (AMD EPYC), summing to 43 s.", "Together these used 17 vCPU-hours."]}}